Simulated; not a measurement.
{"formula": "Au8SnSb6", "space_group": "P-1", "property": "Mössbauer parameters", "of": {"nucleus": "119Sn"}, "method": {"name": "r²SCAN", "program": "dft", "known_error": "In our tests its isomer shifts missed 27 measured ones by 0.12 mm/s on average, and its splittings were typically a quarter off, and too large for tin(II)."}, "notes": ["The parameters are for atoms at rest. Velocities are for the γ ray of 23.87 keV. The splitting has the sign of eQVzz, for the excited level's tabulated quadrupole moment Q of −132 mb (Stone, IAEA, INDC(NDS)-0833, 2021).", "The isomer shift is against CaSnO₃ or SnO₂, from the density at the nucleus by a straight line that is fitted to the measured shifts of 27 sites. How well it ranks similar crystals hasn't been tested.", "Spin–orbit coupling is left out, which can move the gradients at and beside Au, Sn and Sb. In our tests it moved some heavy elements' by next to nothing, and Bi's in Bi₂Se₃ by over half."], "caution": "The crystal's structure or ground state is in some doubt; see the notes after the results.", "structure": {"cell": {"a": 4.418, "b": 9.123, "c": 9.572, "alpha": 107.35, "beta": 94.8, "gamma": 93.99}, "sites": [["Au", "2i", 0.0929, 0.707, 0.6911], ["Au", "2i", 0.439, 0.9911, 0.7965], ["Au", "2i", 0.3866, 0.7714, 0.3325], ["Au", "2i", 0.4621, 0.2554, 0.0586], ["Sn", "1a", 0, 0, 0], ["Sb", "2i", 0.0463, 0.6631, 0.0665], ["Sb", "2i", 0.1993, 0.0906, 0.4285], ["Sb", "2i", 0.4244, 0.4781, 0.3432]], "relaxed_in": "r²SCAN", "starting_structure": "a calculated one from the Alexandria database"}, "values": {"sites": {"Sn": {"isomer_shift_mm_per_s": 2.6, "quadrupole_splitting_mm_per_s": 1.4, "Vzz_1e21_V_per_m2": -15.6, "asymmetry": 0.7, "Vzz_axis": "at 34° to its shortest bond (to Au)"}}}, "ground_state": {"method": "r²SCAN", "program": "dft", "energy_above_hull_meV_per_atom": 78, "magnetic_order": "none"}, "notes_on_the_results": {"notes": ["By Löwdin's projections, Sn's valence shell holds 1.75 s and 2.67 p electrons, of which the p orbital along the axis of Vzz holds 1.02 electrons, and the two across it 0.82 each on average. These counts move charge from anions to cations, so they compare only between sites with like neighbours, and to about 0.03 electron. In our tests such counts followed large changes of a gradient, but not always those of about 10%. In a few test crystals an s electron was worth about +3.6 mm/s of shift, and a p electron −0.4.", "The remaining notes are on the crystal's structure and ground state.", "The crystal's relaxation moved far from the starting structure.", "Started from a learned potential's guess instead, DFT relaxes the crystal into another form, with space group P-1 and 23.69 Å³ per atom, which is 5 meV per atom lower, and which the energy above the hull doesn't count."]}, "run_times": {"this_property": ["r²SCAN single point with electric field gradients, 2 runs (15 atoms): 57 s (275 k-points) and 2.6 min (576 k-points) on 16 vCPUs (Intel Xeon).", "r²SCAN single point (15 atoms, 275 k-points): 82 s on 16 vCPUs (Intel Xeon).", "Together these used 79 vCPU-minutes."]}}